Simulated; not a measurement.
{"reaction": "Ni(MeCp)(allyl) → Ni(allyl) + MeCp", "what": "Loss of MeCp from (allyl)(methylcyclopentadienyl)nickel as a radical, in the gas", "ligands": {"MeCp": "methylcyclopentadienyl", "allyl": "allyl"}, "about": "Each species is calculated as one uncharged molecule in vacuum, in its lowest form found, whatever its form in a real solid, liquid or vapour. Molecules are chosen to fill series, and some have never been made.", "series": ["Loss of MeCp from M(MeCp)(allyl) as a radical, in the gas", "Loss of X from Ni(allyl)X as a radical, in the gas"], "method": {"program": "The DFT code, in Gaussian basis sets, with all electrons and scalar relativity (X2C).", "structures": "Shapes, conformers and spins were searched with the learned potential OrbMol-v2. The lowest few of each spin were then relaxed in PBE0-D3(BJ), which also gave the harmonic vibrations. That used x2c-TZVPPall on C and H, and the energies' basis on other atoms.", "energies": "Single points on those structures, each with a search for lower electronic states, in x2c-TZVPPall (quadruple zeta from K on) with added diffuse functions, and with no counterpoise correction. Open shells are unrestricted, and so is a singlet where that lowers it. Each species has the spin that is lowest in ωB97M-V, which is the main method. ωB97M(2) is a double hybrid. Its second-order term can fail badly for a partly filled d shell, above all in the first row.", "CCSD(T)": "On restricted Hartree–Fock orbitals, in x2c-TZVPPall, plus MP2's change on going to x2c-QZVPPall with added diffuse functions. Hf to Hg instead have cc-pwCVTZ-PP and cc-pwCVQZ-PP, with core potentials. The valence is correlated, with any shells just under it, and the rest is frozen. It isn't extrapolated to a complete basis.", "thermal_terms": "An ideal gas at 1 bar, of rigid rotors with PBE0-D3(BJ)'s unscaled harmonic vibrations. The entropy of modes under about 100 cm⁻¹ is damped by Grimme's formula. Only one conformer counts, so entropies and free energies of floppy molecules are rough. All the methods share these terms, and the spin–orbit shift.", "charges_and_bond_orders": "Intrinsic charges and spin populations come from the DFT code's own form of intrinsic atomic orbitals, and bond orders are Wiberg–Mayer indices in similar orbitals.", "spin_orbit_coupling": "Only degenerate radicals' first-order lowering is counted, from their PBE0 orbitals, or for a free atom from the DFT code's built-in PBE atom."}, "check_against_measurements": "This reaction counts as unchecked, as the check had too few cases like it. On 30 measured transition metals' bond enthalpies (nearly all to F, Cl or methyl, and none of them to Zr or Hf), ωB97M-V is off by a mean of 18 kJ/mol (4.8%), and passes the marks that were set beforehand.", "check_of_the_search": "Of 139 random reactions that were searched again, with 2.5 times the effort and other random starts, 0 of 263 species and 2 of 32 saddles came out over 4 kJ/mol lower. The largest fall in a barrier was 41 kJ/mol (13%). The reaction enthalpies moved by a mean of 0.1 kJ/mol (0.04%). That leaves out 1 whose repeat hadn't ended.", "doubts": ["Some of these results are doubtful; see the notes after them."], "products_less_reactants": {"enthalpy_at_298_K_kJ_per_mol": {"ωB97M-V": 359.1, "PBE0-D3(BJ)": 356.6, "r²SCAN-D4": 398.7, "ωB97M(2)": 479.7, "CCSD(T)": 440.1}, "agreement": "The 5 values agree on its sign. They span 123 kJ/mol, or 34% of ωB97M-V's.", "its_parts_kJ_per_mol": {"ωB97M-V electronic energy": 374.6, "spin–orbit shift": 0.0, "PBE0-D3(BJ) zero-point energy": -18.5, "heating to 298 K": 3.0}, "PBE0-D3(BJ)_entropy_at_298_K_J_per_mol_K": 203, "ωB97M-V_Gibbs_energy_at_1_bar_kJ_per_mol": {"298 K": 298, "500 K": 256, "700 K": 215}, "D3(BJ)_dispersion's_part_of_PBE0's_value_kJ_per_mol": 15.9}, "the_broken_bond_in_PBE0-D3(BJ)": {"ligand": "MeCp", "binds": "by 5 of its 5 possible donor atoms", "distances_Å": {"Ni–C": [2.059, 2.077, 2.089, 2.145, 2.156]}, "sum_of_those_bonds'_orders": 0.86, "ligand's_intrinsic_charge_e": -0.54, "ligand's_Bader_charge_e": -0.35, "electronic_energy_to_part_the_unrelaxed_fragments_kJ_per_mol": 397, "their_relaxation_afterwards_kJ_per_mol": {"the rest": -12, "the ligand": -12}}, "ceilings_on_the_rate": {"method": "A rough ceiling, as no path was searched: the equilibrium constant, times the rate at which the two products would rejoin if every collision of hard spheres 5 Å across did so, and at most kT/h. A barrier to rejoining, a change of spin or the need to line up makes the real rate lower, perhaps by powers of ten. It's the forward rate alone, in the high-pressure limit, so a small molecule at a reactor's pressure can be far slower, and a surface far faster. The rates aren't checked against measurements, and an error of 10 kJ/mol changes one 8-fold at 300 °C. The methods share their entropies, whose error can be tenfold too, and isn't in the spread.", "200 °C": {"log10_of_the_rate_per_s": {"ωB97M-V": -19.2, "PBE0-D3(BJ)": -18.9, "r²SCAN-D4": -23.5, "ωB97M(2)": -32.5, "CCSD(T)": -28.1}, "spread_across_methods_in_powers_of_ten": 13.6, "in_ωB97M-V": {"set_by": "the products' parting", "ΔH_kJ_per_mol": 359, "log10_of_the_prefactor_of_exp(−ΔH/RT)_per_s": 20.4}}, "300 °C": {"log10_of_the_rate_per_s": {"ωB97M-V": -12.3, "PBE0-D3(BJ)": -12.0, "r²SCAN-D4": -15.9, "ωB97M(2)": -23.3, "CCSD(T)": -19.7}, "spread_across_methods_in_powers_of_ten": 11.2, "in_ωB97M-V": {"set_by": "the products' parting", "ΔH_kJ_per_mol": 358, "log10_of_the_prefactor_of_exp(−ΔH/RT)_per_s": 20.3}}, "400 °C": {"log10_of_the_rate_per_s": {"ωB97M-V": -7.4, "PBE0-D3(BJ)": -7.2, "r²SCAN-D4": -10.5, "ωB97M(2)": -16.8, "CCSD(T)": -13.7}, "spread_across_methods_in_powers_of_ten": 9.5, "in_ωB97M-V": {"set_by": "the products' parting", "ΔH_kJ_per_mol": 357, "log10_of_the_prefactor_of_exp(−ΔH/RT)_per_s": 20.3}}}, "species": [{"species": "Ni(MeCp)(allyl)", "name": "(allyl)(methylcyclopentadienyl)nickel", "formula": "C9H12Ni", "spin": "singlet", "spins_tried": ["singlet", "triplet"], "starts_relaxed": {"by the learned potential": 66, "by DFT, until clearly higher": 5}, "in_PBE0-D3(BJ)": {"bonds_to_the_centre": [{"ligand": "MeCp", "count": 1, "binds": "by 5 of its 5 possible donor atoms", "distances_Å": {"Ni–C": [2.059, 2.077, 2.089, 2.145, 2.156]}, "sum_of_those_bonds'_orders": 0.86, "ligand's_intrinsic_charge_e": -0.54}, {"ligand": "allyl", "count": 1, "binds": "by 3 of its 3 possible donor atoms", "distances_Å": {"Ni–C": [1.918, 1.971, 1.977]}, "sum_of_those_bonds'_orders": 1.34, "ligand's_intrinsic_charge_e": -0.34}], "angles_degrees": {"MeCp–Ni–allyl": [175]}, "centre's_charge_e": {"intrinsic": 0.88, "Bader": 0.57}, "dipole_moment_D": 0.45, "highest_filled_level_eV": -5.46, "orbital_gap_eV": 4.66, "zero_point_energy_kJ_per_mol": 479.6, "entropy_at_298_K_J_per_mol_K": 417, "strongest_harmonic_infrared_bands_[cm⁻¹,km/mol]": [[810, 61], [1046, 18], [1529, 28], [3045, 34], [3129, 17]], "atoms_Å": "Ni 0.000 0.000 0.000; C 1.091 -0.938 1.515; C 0.506 -1.905 0.655; C 1.232 -2.958 -0.109; C -0.920 -1.791 0.770; C -1.208 -0.720 1.620; C 0.038 -0.159 2.052; H 2.147 -0.793 1.680; H 0.698 -3.227 -1.021; H 1.337 -3.866 0.492; H 2.233 -2.627 -0.388; H -1.636 -2.406 0.246; H -2.187 -0.347 1.876; H 0.148 0.686 2.714; C -0.120 1.916 -0.470; C -0.471 1.056 -1.530; C 0.501 0.104 -1.903; H -0.882 2.534 -0.011; H 0.894 2.296 -0.395; H -1.501 0.964 -1.860; H 1.551 0.381 -1.916; H 0.227 -0.704 -2.571"}}, {"species": "Ni(allyl)", "name": "(allyl)nickel", "formula": "C3H5Ni", "spin": "doublet", "⟨S²⟩_in_ωB97M-V": 0.759, "spins_tried": ["doublet", "quartet"], "starts_relaxed": {"by the learned potential": 30, "by DFT, until clearly higher": 2}, "in_PBE0-D3(BJ)": {"bonds_to_the_centre": [{"ligand": "allyl", "count": 1, "binds": "by 3 of its 3 possible donor atoms", "distances_Å": {"Ni–C": [1.909, 2.025, 2.025]}, "sum_of_those_bonds'_orders": 1.26, "ligand's_intrinsic_charge_e": -0.68}], "centre's_charge_e": {"intrinsic": 0.68, "Bader": 0.47}, "centre's_intrinsic_spin_population": 0.77, "dipole_moment_D": 2.14, "highest_filled_level_eV": -4.9, "orbital_gap_eV": 2.86, "zero_point_energy_kJ_per_mol": 180.0, "entropy_at_298_K_J_per_mol_K": 299, "strongest_harmonic_infrared_bands_[cm⁻¹,km/mol]": [[600, 44], [781, 126], [853, 72], [1212, 75], [1499, 106]], "atoms_Å": "Ni 0.000 0.000 0.000; C 0.138 -0.963 1.776; C -1.182 -0.674 1.339; C -1.698 -1.099 0.087; H 0.590 -1.921 1.527; H 0.478 -0.524 2.705; H -1.745 0.078 1.890; H -2.684 -0.758 -0.204; H -1.412 -2.069 -0.314"}}, {"species": "MeCp", "name": "methylcyclopentadienyl radical", "formula": "C6H7", "smiles": "CC1=CC=C[CH]1", "spin": "doublet", "⟨S²⟩_in_ωB97M-V": 0.765}], "notes_on_the_results": {"doubts": ["ωB97M-V's reaction energy is 81 kJ/mol below CCSD(T)'s 456 (both electronic), so the main value is unsure.", "The reaction energy by ωB97M(2) lies 81 kJ/mol outside the range of ωB97M-V, PBE0-D3(BJ) and r²SCAN-D4. Either side may be wrong, as where one determinant describes a species badly.", "CCSD(T) is unsure for Ni(MeCp)(allyl), whose T1 diagnostic is 0.046.", "CCSD(T) is unsure for Ni(allyl), whose T1 diagnostic is 0.048."]}, "run_times": ["search over shapes, conformers and spins, with the learned potential OrbMol-v2, 3 runs (9 to 22 atoms): 19 to 241 s each on 4 vCPUs (AMD EPYC).", "PBE0-D3(BJ) relaxations and vibrations, in the DFT code (22 atoms): 1,237 s on 8 vCPUs (AMD EPYC).", "single points in four functionals, with PBE0's charges and bond orders, in the DFT code (22 atoms): 1,276 s on 8 vCPUs (AMD EPYC).", "PBE0-D3(BJ) relaxations and vibrations, in the DFT code, 2 runs (9 to 13 atoms): 57 to 268 s each on 4 vCPUs (AMD EPYC).", "single points in four functionals, with PBE0's charges and bond orders, in the DFT code, 2 runs (9 to 13 atoms): 67 to 349 s each on 4 vCPUs (AMD EPYC).", "CCSD(T) in a triple-zeta basis, and MP2 in a quadruple-zeta one, in the DFT code (22 atoms): 39 s on one H200.", "CCSD(T) in a triple-zeta basis, and MP2 in a quadruple-zeta one, in the DFT code (9 atoms): 374 s on 8 vCPUs (AMD EPYC).", "CCSD(T) in a triple-zeta basis, and MP2 in a quadruple-zeta one, in the DFT code (13 atoms): 118 s on 16 vCPUs (AMD EPYC).", "PBE0-D3(BJ) single points of the two unrelaxed fragments, in the DFT code (9 atoms): 16 s on 8 vCPUs (AMD EPYC)."]}